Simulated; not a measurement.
{"material": "amorphous Zn₇₅Sn₁₆In₉ oxide", "family": "amorphous oxide semiconductors", "design": {"base": "Zn", "second": "In", "second_percent": 9, "third": "Sn", "third_percent": 16, "fourth": null, "fourth_percent": 0}, "nominal_atomic_percent": {"In": 4.08, "O": 54.65, "Sn": 7.26, "Zn": 34.01}, "method": "One cell of this glass, which learned potentials quenched from the melt and DFT then relaxed. One cell's values scatter about the glass's. Springs kept the hot anions from pairing. So fast a quench leaves more disorder than a real glass has, and the composition may really crystallise or unmix. VASP then calculated the cells in r²SCAN+rVV10 at one k-point, without spin. A cell counts as relaxed if no force is over 0.15 eV/Å. A learned potential proposes how the ions follow a strain or a field, and directions in which it slides are pinned. That can leave one cell's modulus a fifth too high. The moduli are Voigt's averages, an upper bound. Neighbours are counted within 1.32 times the cation's usual distance to its three nearest anions, and their means are over the cations. The mean bond length averages each kind of bond's median. The formation energy is from the elements' crystals and molecules, whose runs had their own cutoff and k-meshes, with no correction. The electrons' responses are plain r²SCAN's. ε∞ is from our DFT code, by perturbation theory on a 3×3×3 mesh, with the cells as VASP had relaxed them. The ions' part of κ is VASP's, with Born charges from a finite field at one k-point. The spectrum is VASP's, of independent electrons on a 3×3×3 mesh, with the empty bands raised by HSE06's shift. Tauc's line is fitted where α is 30,000 to 200,000 per cm, and no gap is given where it ends well below the cells' lowest transitions. The index is at 633 nm, from our DFT code's ε∞, with that spectrum's dispersion.", "check_against_measurements": {"summary": "Against measurements on dense films and bulk glasses of oxides and oxynitrides, this method's mean error, and its root-mean-square error in a change, were: density 1% low and 5% (45 cases); Young's modulus 18% low and 21% (29 cases); index 1% high and 3% (34 cases); dielectric constant κ 3% low and 37% (76 cases); Tauc gap 13% low and 23% (31 cases, and 1 with no value). Over amorphous materials of all sorts, they were 1% high and 2% for 50 bond lengths, and 1% high and 13% for 53 coordination numbers. No formation energy or thermal conductivity was compared. Those cases had ε∞ from VASP's finite field at one k-point, so the index and κ with our DFT code's ε∞ haven't been compared with measurements.", "properties": {"density": {"bar": "met", "least_change_taken_as_resolved": "12%"}, "Young's modulus": {"bar": "missed, with an error in a change of 21% (23% among films), against a bar of 11% and 64% for predicting no change", "least_change_taken_as_resolved": "26%"}, "refractive index": {"bar": "missed, with an error in a change of 4.1% among films, against a bar of 3.5% and 19% for predicting no change", "least_change_taken_as_resolved": "7%"}, "dielectric constant κ": {"bar": "missed, with an error in a change of 37% (45% among films), against a bar of 15% and 90% for predicting no change", "least_change_taken_as_resolved": "57%"}, "mean bond length": {"bar": "missed, with an error in a change of 2.7% among films, against a bar of 2% and 22% for predicting no change", "least_change_taken_as_resolved": "4%"}, "mean coordination number": {"bar": "missed, with an error in a change of 13% (15% among films), against a bar of 10% and 69% for predicting no change", "least_change_taken_as_resolved": "17%"}}}, "atoms_in_the_cell": {"In": 4, "O": 54, "Sn": 7, "Zn": 34}, "density_g_per_cm3": 6.109, "youngs_modulus_gpa": 114.181, "mean_coordination": 4.622, "mean_bond_length_angstrom": 2.021, "formation_energy_ev_per_atom": -1.646, "static_dielectric_constant": 14.921, "refractive_index": 2.172, "bulk_modulus_gpa": 112.837, "shear_modulus_gpa": 42.882, "electronic_dielectric_constant": 4.409, "hse06_gap_between_levels_at_gamma_ev": 2.359, "failures": [], "structure_from_the_learned_potential": {"cubic_cell_side_angstrom": 10.605, "positions_angstrom": {"In": [[4.166, 10.104, 0.078], [0.416, 5.53, 8.414], [2.413, 2.542, 7.666], [3.823, 7.086, 6.041]], "O": [[7.231, 6.89, 0.218], [6.614, 2.853, 5.206], [0.12, 9.425, 5.581], [4.543, 6.958, 10.4], [0.254, 0.674, 10.499], [1.757, 3.165, 5.656], [4.046, 3.087, 3.547], [7.257, 5.566, 4.702], [9.374, 5.952, 9.519], [7.272, 4.631, 7.578], [1.737, 6.034, 10.345], [8.63, 10.093, 7.906], [6.359, 4.245, 10.36], [3.075, 0.52, 1.636], [4.936, 6.526, 7.765], [2.055, 6.637, 5.058], [8.333, 8.975, 2.349], [5.389, 1.413, 0.571], [8.69, 1.309, 2.032], [10.132, 8.373, 0.18], [3.162, 1.468, 9.524], [5.365, 5.979, 2.728], [8.768, 0.388, 4.833], [1.133, 0.596, 7.333], [0.883, 3.125, 0.995], [0.208, 7.744, 7.788], [6.277, 1.885, 8.414], [7.583, 7.527, 7.926], [4.456, 5.045, 5.377], [5.963, 10.322, 6.189], [2.408, 9.138, 9.849], [5.449, 9.669, 9.045], [4.837, 8.118, 4.421], [3.153, 8.928, 6.908], [3.764, 4.185, 0.206], [6.143, 0.744, 3.318], [1.552, 4.905, 2.944], [10.006, 5.409, 6.44], [0.186, 9.935, 2.731], [8.576, 2.724, 9.988], [0.926, 3.521, 8.662], [9.455, 3.378, 4.089], [9.154, 5.045, 1.813], [10.11, 7.104, 3.943], [3.876, 1.434, 6.647], [5.196, 9.128, 1.623], [2.356, 8.029, 2.186], [3.077, 0.015, 4.363], [7.965, 8.193, 5.15], [6.901, 3.343, 2.595], [9.351, 2.305, 6.9], [4.132, 3.885, 8.237], [2.365, 6.163, 7.751], [7.802, 10.131, 0.087]], "Sn": [[9.405, 9.07, 4.025], [9.603, 10.204, 1.097], [9.812, 0.412, 6.613], [5.707, 4.299, 3.935], [7.9, 1.972, 3.838], [4.97, 2.801, 9.793], [3.546, 5.657, 9.282]], "Zn": [[5.662, 5.694, 0.862], [3.143, 1.92, 4.853], [4.566, 1.649, 2.396], [4.249, 7.654, 2.493], [4.456, 10.248, 7.455], [8.129, 6.075, 6.529], [7.148, 0.249, 9.049], [1.296, 6.814, 3.237], [2.018, 8.101, 8.234], [7.533, 5.504, 9.296], [6.909, 8.542, 1.069], [9.25, 8.076, 8.879], [1.987, 10.024, 5.836], [10.417, 2.686, 10.0], [6.911, 0.614, 1.489], [2.536, 4.67, 4.644], [2.114, 9.914, 2.813], [8.908, 5.464, 3.696], [5.137, 10.055, 4.394], [5.893, 7.704, 9.058], [1.999, 1.674, 0.621], [5.472, 4.735, 7.024], [5.837, 1.688, 6.47], [7.31, 9.074, 6.729], [2.121, 4.652, 1.12], [6.544, 7.291, 4.181], [9.205, 6.64, 0.744], [1.459, 7.851, 0.435], [7.94, 3.629, 0.945], [1.405, 0.006, 9.136], [8.034, 2.95, 8.169], [10.555, 3.706, 2.541], [0.324, 7.117, 5.898], [10.392, 3.576, 5.84]]}}, "structure_relaxed_by_dft": {"cubic_cell_side_angstrom": 10.596, "positions_angstrom": {"In": [[4.163, 10.088, 0.084], [0.414, 5.53, 8.411], [2.41, 2.542, 7.652], [3.823, 7.078, 6.036]], "O": [[7.227, 6.904, 0.216], [6.611, 2.849, 5.195], [0.123, 9.402, 5.585], [4.531, 6.954, 10.4], [0.265, 0.666, 10.491], [1.747, 3.155, 5.648], [4.049, 3.082, 3.534], [7.246, 5.556, 4.695], [9.369, 5.914, 9.525], [7.268, 4.628, 7.562], [1.731, 6.024, 10.328], [8.628, 10.068, 7.912], [6.354, 4.253, 10.332], [3.071, 0.515, 1.633], [4.938, 6.524, 7.762], [2.05, 6.653, 5.053], [8.334, 8.962, 2.351], [5.375, 1.404, 0.561], [8.717, 1.313, 2.037], [10.127, 8.365, 0.183], [3.144, 1.459, 9.509], [5.358, 5.971, 2.724], [8.773, 0.384, 4.833], [1.139, 0.605, 7.313], [0.871, 3.121, 0.997], [0.203, 7.731, 7.801], [6.264, 1.884, 8.41], [7.578, 7.513, 7.935], [4.445, 5.043, 5.371], [5.962, 10.318, 6.181], [2.42, 9.13, 9.833], [5.44, 9.67, 9.038], [4.827, 8.109, 4.422], [3.151, 8.916, 6.9], [3.754, 4.174, 0.202], [6.165, 0.734, 3.294], [1.549, 4.905, 2.947], [9.998, 5.407, 6.439], [0.188, 9.918, 2.74], [8.553, 2.667, 9.995], [0.915, 3.515, 8.647], [9.446, 3.372, 4.092], [9.148, 5.048, 1.823], [10.096, 7.096, 3.945], [3.876, 1.437, 6.636], [5.173, 9.112, 1.632], [2.347, 8.016, 2.171], [3.084, 0.015, 4.354], [7.955, 8.172, 5.159], [6.902, 3.34, 2.585], [9.323, 2.29, 6.898], [4.124, 3.879, 8.226], [2.364, 6.144, 7.732], [7.801, 10.119, 0.09]], "Sn": [[9.392, 9.061, 4.032], [9.605, 10.196, 1.1], [9.807, 0.403, 6.618], [5.703, 4.292, 3.928], [7.9, 1.964, 3.835], [4.965, 2.804, 9.785], [3.544, 5.65, 9.274]], "Zn": [[5.677, 5.701, 0.861], [3.138, 1.921, 4.837], [4.563, 1.624, 2.4], [4.228, 7.631, 2.493], [4.444, 10.246, 7.444], [8.123, 6.077, 6.515], [7.148, 0.254, 9.042], [1.286, 6.818, 3.234], [2.021, 8.086, 8.228], [7.516, 5.545, 9.266], [6.9, 8.552, 1.096], [9.239, 8.104, 8.882], [1.988, 10.011, 5.821], [10.403, 2.669, 9.987], [6.937, 0.69, 1.443], [2.523, 4.678, 4.656], [2.115, 9.901, 2.812], [8.912, 5.465, 3.712], [5.149, 10.045, 4.377], [5.872, 7.717, 9.058], [1.995, 1.678, 0.626], [5.468, 4.724, 7.017], [5.838, 1.692, 6.466], [7.285, 9.057, 6.735], [2.114, 4.649, 1.123], [6.531, 7.279, 4.17], [9.203, 6.632, 0.742], [1.46, 7.844, 0.42], [7.94, 3.651, 0.932], [1.434, 0.022, 9.122], [8.027, 2.963, 8.177], [10.549, 3.699, 2.548], [0.322, 7.126, 5.899], [10.371, 3.571, 5.848]]}}, "run_times": ["r²SCAN response to a field in our DFT code, 4 runs (97 to 99 atoms): 27 to 32 s each on one H100."]}